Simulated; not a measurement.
{"formula": "RhPb", "space_group": "P6/mmm", "property": "relaxed structure and ground state", "method": {"name": "B3LYP", "program": "dft", "in_general": "The crystal is relaxed with density functional theory in a plane-wave PAW code, using B3LYP, a hybrid functional that was fitted to molecules, with a fifth of exact exchange, with spin. DFT starts from a learned potential's guess (PET-MAD or PET-OMat) where that lies near the starting structure, and from the starting structure too where the guess goes far. A few collinear magnetic orders are tried wherever a moment survives, and the relaxation keeps the starting symmetry unless such an order lowers it. All this is at 0 K, for perfectly ordered crystals, without zero-point energy, spin–orbit coupling, a Hubbard U or long-range dispersion forces. Here r²SCAN relaxes each crystal first and searches its magnetic orders. B3LYP then relaxes it again on a coarser k-mesh, and its energy is corrected to the usual mesh by the change that r²SCAN shows between the two. In HSE06, where we tested it, that leaves an error of about 2 meV per atom in an insulator, and up to 20 in a metal. Where both functionals give a crystal no moments and a gap of over 0.15 eV, and r²SCAN shows that the coarser mesh displaces its structure, that is corrected in the same way."}, "notes": ["B3LYP began from r²SCAN's result, and ran on a coarser k-mesh. Its energy is corrected to the usual mesh by the change that r²SCAN shows between the two, which in a metal leaves it uncertain by 5 to 20 meV per atom."], "structure": {"cell": {"a": 5.799, "c": 4.523}, "sites": [["Rh", "3f", 0.5, 0, 0], ["Pb", "1a", 0, 0, 0], ["Pb", "2d", "1/3", "2/3", 0.5]], "relaxed_in": "B3LYP", "starting_structure": "a measured one from the Crystallography Open Database", "before_relaxation": {"space_group": "P6/mmm", "cell": {"a": 5.678, "c": 4.428}, "sites": [["Rh", "3f", 0.5, 0, 0], ["Pb", "1a", 0, 0, 0], ["Pb", "2d", "1/3", "2/3", 0.5]]}}, "values": {"volume_Å3_per_atom": 21.95, "density_g_per_cm3": 11.73, "formation_energy_eV_per_atom": -0.28, "band_gap_eV": 0.0, "magnetic_order": "none"}, "measured": ["Measured at an unlisted temperature: a = 5.678 Å and c = 4.428 Å (Zeitschrift für Metallkunde 63, 751, 1972; COD 1537877). The relaxed volume is 6.5% larger."], "notes_on_the_results": {"notes": ["Relaxed RhPb: space group P6/mmm, 6 atoms in the primitive cell, 21.95 Å³ per atom, 11.73 g/cm³", "Neighbours: Rh has 6 Pb (4 at 2.81 and 2 at 2.90 Å) and 4 Rh at 2.90 Å. Pb1 has 6 Rh at 2.90 Å. Pb2 has 6 Rh at 2.81 Å and 3 Pb at 3.35 Å.", "Formation energy: −0.280 eV per atom, from fcc Rh (space group Fm-3m) and fcc Pb (space group Fm-3m).", "Magnetism: no moments. No lower state with moments came from a search in r²SCAN, or from a start with high spins in B3LYP.", "r²SCAN had relaxed the crystal to 20.95 Å³ per atom.", "Band gap (B3LYP): none, so it is a metal."]}, "run_times": {"this_calculation": ["r²SCAN single point, 7 runs (6 atoms): from 6 s (288 k-points, light settings) to 10 s (891 k-points) on 4 vCPUs (AMD EPYC), summing to 55 s.", "r²SCAN relaxation (6 atoms, 441 k-points, 5 steps): 15 s on 4 vCPUs (AMD EPYC).", "r²SCAN relaxation (6 atoms, 891 k-points, 4 steps): 6 s on 16 vCPUs (AMD EPYC).", "B3LYP single point, 3 runs (6 atoms, 150 k-points): from 40 s to 2.0 min (spin-polarised) on 16 vCPUs (Intel Xeon), summing to 4.5 min.", "B3LYP relaxation (6 atoms, 150 k-points, 5 steps): 1.9 min on 16 vCPUs (AMD EPYC).", "Together these used 1.8 vCPU-hours."]}}